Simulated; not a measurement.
{"formula": "ScSb3Te6", "space_group": "R-3m", "property": "Raman spectrum", "method": {"name": "harmonic modes at Γ, from force constants by displacements in r²SCAN+rVV10, and Born charges and Raman tensors by perturbation theory in r²SCAN, with Placzek's formula for a powder's areas at 532 nm and 300 K, off resonance", "program": "The DFT code, with our own scripts for the modes, their symmetries and their areas", "known_error": "In our tests on 40 insulators, half of 110 measured Raman lines were met within 1.4%, and nine in ten within 7%; the line of largest area was the one that is measured strongest in 8 of 10 crystals (whose spectra we took from memory), and no efficiency was set against a measured one."}, "notes": ["Strongest means of largest area. Widths aren't calculated, and a narrow line may stand taller.", "Only a few kinds of bond are examined in naming a mode's motion, so it may also stretch others.", "The values leave out spin–orbit coupling.", "The remaining notes are on the crystal's structure and ground state.", "Without spin–orbit coupling, a narrow gap in r²SCAN+rVV10 of a compound of Sb, Te, Hg or Tl can be too wide as well as too narrow."], "caution": "Some of these results are doubtful; see the notes after them.", "values": {"lines_allowed_by_symmetry": 14, "strongest_line_cm-1": 123, "strongest_line_percent_of_area": 27, "strongest_line_efficiency_1e-9_per_cm_per_sr": 150000, "total_efficiency_1e-9_per_cm_per_sr": 540000, "lines": [{"frequency_cm-1": 48, "symmetry": "Eg", "area_percent_of_strongest": null, "kinetic_energy_and_motion": "Sb 51%, Te 47%"}, {"frequency_cm-1": 63, "symmetry": "Eg", "area_percent_of_strongest": 3, "kinetic_energy_and_motion": "Sb 59%, Te 41%"}, {"frequency_cm-1": 65, "symmetry": "Eg", "area_percent_of_strongest": 4, "kinetic_energy_and_motion": "Te 67%, Sb 28%"}, {"frequency_cm-1": 67, "symmetry": "A1g", "area_percent_of_strongest": 19, "kinetic_energy_and_motion": "Te 59%, Sb 39%"}, {"frequency_cm-1": 76, "symmetry": "A1g", "area_percent_of_strongest": 39, "kinetic_energy_and_motion": "Te 83%"}, {"frequency_cm-1": 86, "symmetry": "A1g", "area_percent_of_strongest": 9, "kinetic_energy_and_motion": "Te 75%, Sb 16%"}, {"frequency_cm-1": 87, "symmetry": "Eg", "area_percent_of_strongest": 3, "kinetic_energy_and_motion": "Te 79%, Sb 18%"}, {"frequency_cm-1": 105, "symmetry": "Eg", "area_percent_of_strongest": 53, "kinetic_energy_and_motion": "Te 59%, Sb 40%; stretches Sb–Te"}, {"frequency_cm-1": 123, "symmetry": "Eg", "area_percent_of_strongest": 100, "kinetic_energy_and_motion": "Te 61%, Sb 39%; stretches Sb–Te"}, {"frequency_cm-1": 138, "symmetry": "A1g", "area_percent_of_strongest": 76, "kinetic_energy_and_motion": "Sb 52%, Te 35%; stretches Sb–Te"}, {"frequency_cm-1": 142, "symmetry": "Eg", "area_percent_of_strongest": 25, "kinetic_energy_and_motion": "Sb 45%, Te 38%, Sc 17%; stretches Sb–Te"}, {"frequency_cm-1": 167, "symmetry": "A1g", "area_percent_of_strongest": 31, "kinetic_energy_and_motion": "Sb 64%, Te 33%; stretches Sb–Te"}, {"frequency_cm-1": 203, "symmetry": "Eg", "area_percent_of_strongest": 2, "kinetic_energy_and_motion": "Sc 72%, Sb 19%; stretches Sc–Te"}, {"frequency_cm-1": 215, "symmetry": "A1g", "area_percent_of_strongest": 5, "kinetic_energy_and_motion": "Sc 68%, Sb 17%, Te 15%; stretches Sc–Te"}], "optical_modes_by_where_symmetry_allows_them": {"Raman": "6A1g + 8Eg", "infrared": "8A2u + 11Eu", "neither Raman nor infrared": "3A1u + 2A2g"}, "mean_electronic_permittivity": 21.27}, "structure": {"cell": {"a": 8.486, "c": 31.159}, "sites": [["Sc", "6c", 0, 0, 0.3897], ["Sb", "18h", 0.166, 0.834, 0.9348], ["Te", "3a", 0, 0, 0], ["Te", "6c", 0, 0, 0.2133], ["Te", "9e", 0.5, 0, 0], ["Te", "18h", 0.1575, 0.8425, 0.5524]], "relaxed_in": "r²SCAN+rVV10", "starting_structure": "an ordered model of a disordered alloy, made by putting other elements into a structure from the Materials Project or the Crystallography Open Database and relaxing it with the learned potential PET-OMat"}, "ground_state": {"method": "r²SCAN+rVV10", "program": "dft", "energy_above_hull_meV_per_atom": 8, "magnetic_order": "none"}, "notes_on_the_results": {"notes": ["Its lines under 50 cm⁻¹ aren't counted among the strongest, in the shares or in the efficiencies. They lie close to the laser's own line, and their areas go nearly as the inverse square of an unsure frequency. As calculated, and in percent of the strongest line above 50 cm⁻¹, the area is 68 at 48 cm⁻¹.", "The line at 138 cm⁻¹ is 76% as strong as the strongest, so the calculation's error could make them change places.", "With a least direct gap of only 0.80 eV in r²SCAN+rVV10, the Raman strengths are rough, and in our test a gap of 1.2 eV gave ZnO the wrong strongest line. They grow fast as a gap narrows, so any error in the gap shows in them, and a laser of 2.33 eV that is near the real gap, or above it, gives other strengths, by resonance.", "A separate calculation of its harmonic spectrum, by frozen waves, found no imaginary mode at its own wavevectors."]}, "run_times": {"this_property": ["r²SCAN+rVV10 finite-difference Γ-point phonons with their ground state (20 atoms, 108 k-points): 7.7 min on 16 vCPUs (AMD EPYC).", "r²SCAN DFPT permittivity and Born charges with their ground state (20 atoms, 108 k-points, 256-point k-mesh for the density and further k-points of its own for the field's response): 7.1 min on 16 vCPUs (AMD EPYC).", "r²SCAN DFPT Raman tensors and χ⁽²⁾ with their ground state (20 atoms, 3×3×3 k-mesh, 7×7×7 k-mesh for the density and further k-points of its own for the field's response): 34 min on 16 vCPUs (AMD EPYC).", "Together these used 13 vCPU-hours."]}}